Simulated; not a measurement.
{"material": "MoSSe (Se–Mo–S from the bottom) on MoSSe (S–Mo–Se from the bottom), parallel, at +4% biaxial strain", "series": ["MoSSe (Se–Mo–S from the bottom) on MoSSe (S–Mo–Se from the bottom), parallel: the biaxial strain changes"], "method": "Plane-wave PAW DFT in VASP, with static nuclei and a dipole correction, for a free-standing stack. It's relaxed in r²SCAN+rVV10 at 380 eV and 12×12 k-points, and again in each of rev-vdW-DF2, optB86b-vdW and LDA, on that method's own lattice. The lattice is the lone layer's, with the stated strain (positive is tensile). HSE06-D3(BJ) gives single points on the r²SCAN+rVV10 structures, at 350 eV and 9×9 k-points. Levels are generalised Kohn–Sham ones, on the mesh and the lines of symmetry, or for HSE06 on its mesh and at the main method's edges and valleys. Spin–orbit coupling is left out unless it's named, and starts with spin were tried in r²SCAN+rVV10. Each layer's type of structure is assumed, and it may never have been made in that form. The whole upper layer is shifted along the cell's long diagonal, and at each shift only its mean place in the plane is held. Each stacking keeps its symmetry, which in the hollows is threefold. Barriers and stresses are read from a Fourier series through those energies and slopes. Real bilayers switch by moving their walls, so the barrier gives no coercive field. The FFT grids are set by hand, so that compared runs share them, and VASP warns wherever one is under its accurate size.", "definitions": "In the eclipsed stacking the facing anions lie over each other, and the hollow ones are a third and two thirds of the cell's long diagonal from it. A stacking's letters are its planes' sites from the bottom, with capitals for the anions and a space between layers. Two layers are parallel if the sites run the same way from the first plane of each to its second. The binding energy is against the layers alone on the same lattice, per area of one interface, and a spacing is between the facing planes of atoms. The potential's step is the electrostatic potential in the vacuum above less that below, and so is positive where the dipole points up. An electron's vacuum level is that much higher below than above. The polarisation is the dipole per area, which is ε₀ times the step. The moved electrons are those that cross the middle of a gap as the layers are put together.", "known_errors": ["Against measurements, r²SCAN+rVV10's mean absolute error, as a share of their mean, is 16% for the steps of BN's and four dichalcogenides' parallel stacks of 2 to 6 layers (chiefly Wang et al., arXiv:2108.07659, and Cao et al., arXiv:2407.20303; 14 values, mostly too low; 18% in changes between like cases, with 13 of 16 the right way; mark met); 2.8% for a BN bilayer's steps up to 1.7 GPa (arXiv:2609.30491; 5 values, mostly too high; 13% in changes between like cases, with 10 of 10 the right way; mark met); 6% for the splittings at K between the layers of WSe₂ (2 values; 36% in changes between like cases, with 1 of 1 the right way; mark met); 7% for bilayers' shear modes (10 values, mostly too low; 29% in changes between like cases, with 4 of 4 the right way; mark met); 6% for their breathing modes (7 values, mostly too low; 48% in changes between like cases, with 5 of 5 the right way; mark met); 51% for a shear wall's width in WS₂ (Weston et al., arXiv:1911.12664, who don't define it; 1 value, too high; mark missed); 0.3% for hexagonal layers' lattice constants, against their bulk crystals' (11 values, mostly too high; 2.2% in changes between like cases, with 53 of 53 the right way; mark met); 1.6% for the distances between layers' middles, against their bulk crystals' (13 values, mostly too high; 3.4% in changes between like cases, with 67 of 67 the right way; mark met). The marks are our own, and were set beforehand.", "Barriers and binding energies weren't checked against measurements. In an early sample of these bilayers, the bridge's energy differs from the RPA's by 6% (40 cases, and 30% at worst) in r²SCAN+rVV10, and by 77% (40 cases, mostly above, and 124% at worst) in HSE06-D3(BJ). Neither the RPA nor HSE06-D3(BJ) has its own spacings, on which that energy depends steeply.", "The LDA has no long-range dispersion. Its binding energies in an early sample of bilayers differ from r²SCAN+rVV10's by 34% (144 cases, mostly below, and 50% at worst).", "In an early sample, Quantum ESPRESSO differs from VASP by 7% (47 cases, mostly below, and at worst −9.9 against +1.9 mV) in the step, and 11% (56 cases, mostly below, and 18% at worst) in the bridge's energy. Each such percentage is the sum of the differences' sizes over the sum of the values'. A later case can differ by more than the sample's worst.", "A Janus layer's own step differs between the codes through Quantum ESPRESSO's potentials, which were made for PBE. In one MoSSe layer its step is 11% under VASP's with PseudoDojo's and 5% over with SG15's, while harder potentials move VASP's by under 2%.", "Band edges and gaps weren't checked against measurements. These methods' gaps, HSE06's included, are usually under a free layer's quasiparticle gap."], "layers_from_the_bottom": [{"layer": "MoSSe (S–Mo–Se from the bottom)", "structure": "trigonal prismatic (H)", "r²SCAN+rVV10": {"own_lattice_constant_A": 3.236, "strain_percent": 4.0, "size_of_its_own_step_V": 0.704}}, {"layer": "MoSSe (Se–Mo–S from the bottom)", "structure": "trigonal prismatic (H)", "r²SCAN+rVV10": {"own_lattice_constant_A": 3.236, "strain_percent": 4.0, "size_of_its_own_step_V": 0.704}}], "symmetry": "The two hollow stackings are each other's mirror images, with the same energy and opposite dipoles. So only the first is listed, and the bridge and the eclipsed stacking have no vertical dipole.", "lattice_constant_A": {"r²SCAN+rVV10": 3.365, "rev-vdW-DF2": 3.357, "optB86b-vdW": 3.354, "LDA": 3.309}, "binding_energy_in_the_lower_hollow_meV_per_A2": {"r²SCAN+rVV10": 20.29, "LDA": 13.34}, "stackings": {"first hollow": {"sites": "AbA BcB", "spacing_A": {"r²SCAN+rVV10": 3.235, "rev-vdW-DF2": 3.131, "optB86b-vdW": 3.144, "LDA": 3.003}, "potential's_step_mV": {"r²SCAN+rVV10": -49.8, "rev-vdW-DF2": -55.8, "optB86b-vdW": -53.8, "LDA": -71.8, "HSE06-D3(BJ)": -48.3}, "upward_force_left_on_the_upper_layer_eV_per_A_per_cell": {"HSE06-D3(BJ)": -0.14}, "electrons_moved_up_1e12_per_cm2": {"r²SCAN+rVV10": [1.55]}, "rise_of_the_mean_potential_at_the_atoms_between_the_layers_mV": {"r²SCAN+rVV10": -48.1, "rev-vdW-DF2": -53.8, "rev-vdW-DF2 with spin–orbit coupling": -53.7, "optB86b-vdW": -51.6, "LDA": -68.9, "HSE06": -47.0}, "shear_mode_of_rigid_layers_per_cm": {"r²SCAN+rVV10": 18.5, "optB86b-vdW": 19.8, "LDA": 22.8}, "breathing_mode_of_rigid_layers_per_cm": {"r²SCAN+rVV10": 31.5, "rev-vdW-DF2": 32.9, "optB86b-vdW": 32.4, "LDA": 34.3}, "gap_eV": {"r²SCAN+rVV10": 0.636, "rev-vdW-DF2": 0.647, "rev-vdW-DF2 with spin–orbit coupling": 0.634, "optB86b-vdW": 0.665, "LDA": 0.642, "HSE06": 0.977}, "valence_and_conduction_edges_against_the_vacuum_above_eV": {"r²SCAN+rVV10": [-5.833, -5.197], "rev-vdW-DF2": [-5.854, -5.207], "rev-vdW-DF2 with spin–orbit coupling": [-5.847, -5.214], "optB86b-vdW": [-5.817, -5.153], "LDA": [-5.795, -5.153], "HSE06": [-6.081, -5.104]}, "their_places": {"r²SCAN+rVV10": ["Γ, with 42% and 58% on the layers from the bottom", "K, with 100% and 0% on the layers from the bottom"], "rev-vdW-DF2 with spin–orbit coupling": ["Γ, with 42% and 58% on the layers from the bottom", "K, with 100% and 0% on the layers from the bottom"], "HSE06": ["Γ, with 43% and 57% on the layers from the bottom", "K, with 100% and 0% on the layers from the bottom"]}, "splitting_of_the_top_two_filled_levels_at_K_meV": {"r²SCAN+rVV10": 55.0, "rev-vdW-DF2": 64.0, "rev-vdW-DF2 with spin–orbit coupling": 65.0, "optB86b-vdW": 61.0, "LDA": 86.0, "HSE06": 54.0}}, "bridge": {"sites": "midway between the hollows", "energy_over_the_first_hollow_meV_per_cell": {"r²SCAN+rVV10": 16.09, "LDA": 22.2, "HSE06-D3(BJ)": 29.47}, "spacing_A": {"r²SCAN+rVV10": 3.349, "LDA": 3.156}, "upward_force_left_on_the_upper_layer_eV_per_A_per_cell": {"HSE06-D3(BJ)": -0.129}}, "eclipsed": {"sites": "AbA AbA", "energy_over_the_first_hollow_meV_per_cell": {"r²SCAN+rVV10": 75.27, "LDA": 80.62, "HSE06-D3(BJ)": 136.56}, "spacing_A": {"r²SCAN+rVV10": 3.88, "rev-vdW-DF2": 3.8, "optB86b-vdW": 3.803, "LDA": 3.802}, "upward_force_left_on_the_upper_layer_eV_per_A_per_cell": {"HSE06-D3(BJ)": -0.099}}}, "sliding_between_the_hollows": {"change_in_the_step_from_the_first_to_the_second_mV": {"r²SCAN+rVV10": 99.5, "rev-vdW-DF2": 111.7, "optB86b-vdW": 107.6, "LDA": 143.6, "HSE06-D3(BJ)": 96.6}, "half_the_change_in_polarisation_pC_per_m": {"r²SCAN+rVV10": 0.44, "rev-vdW-DF2": 0.494, "optB86b-vdW": 0.476, "LDA": 0.636, "HSE06-D3(BJ)": 0.428}, "methods_agree_on_that_change's_sign": "yes", "barrier_from_the_lower_hollow_meV_per_cell": {"r²SCAN+rVV10": 16.09, "LDA": 22.2}, "barrier_from_the_lower_hollow_meV_per_A2": {"r²SCAN+rVV10": 1.641, "LDA": 2.341}, "largest_shear_stress_out_of_the_lower_hollow_MPa": {"r²SCAN+rVV10": 426.0, "LDA": 629.0}}, "lone_wall_between_opposite_domains": {"model": "These are worked out from each method's sliding curve and the layer's stiffness, by the continuum Frenkel–Kontorova model of two flat sheets that share the strain, and not from a cell with a wall in it. A shear wall runs along the slip, and a tensile one across it. The width is the slip over its steepest gradient.", "layer's_C11_and_C12_N_per_m": {"r²SCAN+rVV10": [99.2, 24.8], "rev-vdW-DF2": [93.6, 22.1], "optB86b-vdW": [94.4, 22.3], "LDA": [100.4, 23.6]}, "shear_wall's_energy_eV_per_nm": {"r²SCAN+rVV10": 0.801, "optB86b-vdW": 0.836, "LDA": 0.966}, "shear_wall's_width_nm": {"r²SCAN+rVV10": 3.65, "optB86b-vdW": 3.38, "LDA": 3.06}, "tensile_wall's_energy_eV_per_nm": {"r²SCAN+rVV10": 1.307, "optB86b-vdW": 1.353, "LDA": 1.563}, "tensile_wall's_width_nm": {"r²SCAN+rVV10": 5.97, "optB86b-vdW": 5.47, "LDA": 4.94}}, "r²SCAN+rVV10_along_the_long_diagonal": {"shift_from_the_eclipsed_stacking_A": [0.0, 0.971, 1.943, 2.428, 2.914], "energy_meV_per_cell": [75.27, 47.9, 0.0, 9.17, 16.09], "spacing_A": [3.88, 3.615, 3.235, 3.302, 3.349], "potential's_step_mV": [0.0, -7.7, -49.8, -31.4, 0.0]}, "r²SCAN+rVV10_structure_in_the_first_hollow": {"cell_A": [[2.9141, -1.6825, 0.0], [2.9141, 1.6825, 0.0], [0.0, 0.0, 24.0]], "fractional_positions": {"S": "0.0000 0.0000 0.3018; 0.3333 0.3333 0.6982", "Mo": "0.3333 0.3333 0.3637; 0.6667 0.6667 0.6362", "Se": "0.0000 0.0000 0.4326; 0.3333 0.3333 0.5674"}}, "run_times": ["r²SCAN+rVV10 relaxation in VASP, 8 runs (3 to 6 atoms): 80 to 222 s each on 8 vCPUs (AMD EPYC, Intel Xeon).", "r²SCAN+rVV10 relaxation in VASP, 4 runs (6 atoms): 191 to 356 s each on 16 vCPUs (AMD EPYC).", "r²SCAN+rVV10 single point and bands in VASP (6 atoms): 94 s on 16 vCPUs (AMD EPYC).", "r²SCAN+rVV10 single points in VASP (6 atoms): 791 s on 8 vCPUs (Intel Xeon).", "rev-vdW-DF2 relaxation in VASP, 10 runs (3 to 6 atoms): 30 to 333 s each on 8 vCPUs (AMD EPYC, Intel Xeon).", "rev-vdW-DF2 single point and bands in VASP (6 atoms): 372 s on 8 vCPUs (AMD EPYC).", "rev-vdW-DF2 single point and bands with spin–orbit coupling in VASP (6 atoms): 310 s on 16 vCPUs (AMD EPYC).", "rev-vdW-DF2 single points in VASP (6 atoms): 164 s on 8 vCPUs (AMD EPYC).", "optB86b-vdW relaxation in VASP, 10 runs (3 to 6 atoms): 26 to 323 s each on 8 vCPUs (AMD EPYC, Intel Xeon).", "optB86b-vdW single point and bands in VASP (6 atoms): 101 s on 8 vCPUs (AMD EPYC).", "optB86b-vdW single points in VASP (6 atoms): 230 s on 8 vCPUs (AMD EPYC).", "LDA relaxation in VASP, 10 runs (3 to 6 atoms): 15 to 217 s each on 8 vCPUs (AMD EPYC, Intel Xeon).", "LDA single point and bands in VASP (6 atoms): 77 s on 8 vCPUs (AMD EPYC).", "LDA single points in VASP (6 atoms): 174 s on 8 vCPUs (AMD EPYC).", "HSE06-D3(BJ) single point in VASP, 3 runs (6 atoms): 443 to 1,594 s each on 32 vCPUs (AMD EPYC, Intel Xeon).", "r²SCAN+rVV10 single points with spin in VASP (6 atoms): 719 s on 8 vCPUs (Intel Xeon).", "r²SCAN+rVV10 single points of the layers, together and alone, in VASP (6 atoms): 201 s on 8 vCPUs (AMD EPYC)."]}